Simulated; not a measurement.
{"formula": "BaSrCaSeO6", "space_group": "F-43m", "property": "electric field gradients and quadrupole couplings", "method": {"name": "r²SCAN", "program": "dft", "known_error": "In our tests on 74 crystals, 83 quadrupole couplings of various elements lay typically 10% from the measured ones, and within 25% four times in five, though small ones can be far off."}, "notes": ["The gradients are for atoms at rest. Vzz is the tensor's principal value of largest size. A coupling is the size of eQVzz/h, for the isotope's tabulated quadrupole moment Q (Stone, IAEA, INDC(NDS)-0833, 2021).", "The remaining notes are on the crystal's structure and ground state.", "The gap in r²SCAN is typically 20 to 30% too narrow, by our tests."], "caution": "The crystal's structure or ground state is in some doubt; see the notes after the results.", "structure": {"cell": {"a": 8.111}, "sites": [["Ba", "4a", 0, 0, 0], ["Sr", "4b", 0.5, 0.5, 0.5], ["Ca", "4c", 0.25, 0.25, 0.25], ["Se", "4d", 0.75, 0.75, 0.75], ["O", "24g", 0.5273, 0.25, 0.25]], "relaxed_in": "r²SCAN", "starting_structure": "a calculated one from the Materials Project"}, "values": {"sites": {"Ba": {"Vzz_1e21_V_per_m2": 0.0}, "Sr": {"Vzz_1e21_V_per_m2": 0.0}, "Ca": {"Vzz_1e21_V_per_m2": 0.0}, "Se": {"Vzz_1e21_V_per_m2": 0.0}, "O": {"Vzz_1e21_V_per_m2": 13.9, "asymmetry": 0.11, "Vzz_axis": "along ⟨100⟩ (towards a neighbouring Se)", "isotope": "17O", "quadrupole_coupling_size_MHz": 8.58, "highest_NQR_line_MHz": 2.57}}}, "ground_state": {"method": "r²SCAN", "program": "dft", "energy_above_hull_meV_per_atom": 10, "magnetic_order": "none"}, "notes_on_the_results": {"notes": ["Among the atoms of O, Vzz lies along 3 different directions.", "By Löwdin's projections, O's p orbital along the axis of Vzz holds 1.42 electrons, and the two across it 1.78 each on average. These counts move charge from anions to cations, so they compare only between sites with like neighbours, and to about 0.03 electron. In our tests such counts followed large changes of a gradient, but not always those of about 10%.", "The remaining notes are on the crystal's structure and ground state.", "Learned potentials relaxed some other structures of this formula and put them higher, and DFT didn't calculate them, so one may still be lower."]}, "run_times": {"this_property": ["r²SCAN single point with electric field gradients (10 atoms, 7×7×7 k-mesh): 8 s on 4 vCPUs (AMD EPYC).", "r²SCAN single point (10 atoms, 7×7×7 k-mesh): 7 s on 4 vCPUs (AMD EPYC).", "Together these used 60 vCPU-seconds."]}}